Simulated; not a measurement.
{"series": "XPS shifts: single H atoms in oxygen vacancies in amorphous Ga₂O₃", "what_changes": "the site", "about": "These values are gathered from the members' own records, and the series may have further members that aren't given here. A pair of members is compared in the methods that have both. The methods disagree on it if two put it in opposite orders, each by more than any stated margin, and it's otherwise too close to tell if one is within that margin. Signs are counted likewise. A percentage is null where the mean size is within the margin. Agreement between methods doesn't show that they're right.", "quantities": [{"quantity": "the change from the perfect film in the mean initial-state shift of the O within 4 Å of the defect at charge −1 (with two electrons trapped on metals), in eV", "methods_and_checks": ["Plane-wave PAW DFT in VASP 6.6.1, with the potentials In_d, Ga_d_GW, Zn, O and H, at 450 eV, in a periodic amorphous cell of about 72 metal atoms, made self-consistent at the one k-point (¼, ¼, ¼). Each run begins with a rough one in PBEsol, which in a charged cell gives a BRMIX warning, as it starts from neutral atoms. Every run is a single point at a structure that r²SCAN relaxed in our DFT code, in a cell that a learned potential had quenched. A defect's structure is a minimum from a search about one site. It needn't be the lowest there, nor its charge the stable one. The cell has one defect for about 100 O, and a uniform background cancels any charge. Its O are matched to the perfect film's by the least movement, which also names any vacant site, and a distance from the defect is from the nearest of that site and its H. r²SCAN and LAK are meta-GGAs, and HSE06 is a screened hybrid. A shift is a core electron's binding energy, as XPS sees it, less its element's mean in the perfect cell. An initial-state shift has no hole, and is that of the depth of r²SCAN's 1s level, for the metals too. A shift with the hole comes from the cost in total energy of taking an electron from one atom's O 1s, In 3d, Ga 2p or Zn 2p shell and out of the cell, while the valence electrons relax, without spin, and the atoms and the other core electrons are held. That cost less the 1s level's depth is set against its mean over eight O, or two atoms of that metal, drawn at random from the perfect cell, and the difference is added to the initial-state shift. A defect's cell is aligned with the perfect one on the levels of the half of the atoms that lie furthest from the defect. The atoms described are any hydroxyl's O, the nearest metal to any H on metal and, where electrons are trapped, the nearby metal or pair of metals whose spheres gain most s electrons in r²SCAN. Beside an H, those must also match the metals that hold the electrons in our DFT code. If that leaves no O or no metal, the most changed one is added, which is that within 4 Å whose 1s level the defect moves most, up or down. In, Ga and Zn count as bonded to O within 2.65, 2.35 and 2.5 Å, and to H within 2.45, 2.2 and 2.25, and H to O within 1.3. An initial-state shift can have the wrong sign beside a defect: in our first 450 or so defects, r²SCAN's hole added 0.4 to 1.0 eV at a hydroxyl, and took 0.3 to 1.0 eV from a metal with trapped electrons, 0.2 ± 0.1 from a hydride's metal and 0.1 ± 0.2 from an O beside a vacancy. Beside a charged defect that was alone, with no free carriers, the shifts would be roughly 0.2 eV higher for each positive charge and lower for each negative one, which can be 100% of them, and that isn't added. The few drawn atoms leave the zero of the shifts with a hole unsure by about 0.04 eV, or 8% of a shift of 0.5 eV. In five defects' cells, a cutoff of 600 eV or four k-points moved r²SCAN's shifts by at most 0.01 eV, or 2% of their mean size. Between gases, such shifts were within about 5% of those of PySCF with all electrons, though each metal had only two or three gases. No larger cell was tried, and no second code has repeated a film. Against hydroxyls' measured O 1s shifts in eight crystalline hydroxides and oxyhydroxides, r²SCAN's were 14% (0.16 eV) off on average, mostly too small, which passes our bar of 25%. LAK's and HSE06's were 12% off. In amorphous InGaZnO₄, ZnGa₂O₄ and ZnAl₂O₄, seven separations of O 1s from a metal's line, less the same in that metal's own oxide, were 92% (0.23 eV) off in r²SCAN, which misses that bar, though the sources themselves scatter by 0.1 to 0.3 eV. The shifts of metal–metal bonds in GaSe and InSe had the right sign and were 33% too small, but are too few for a test. No shift at a vacancy or a hydride was checked."], "members": [{"member": "cell 1, site 108", "note": "Its form is of a sort that in HSE06 is almost never as stable as charge +1, except in Ga-rich films with no In.", "r²SCAN": -0.05}, {"member": "cell 1, site 178", "note": "Its form leaves a lasting rearrangement of the film. Its form is of a sort that in HSE06 is almost never as stable as charge +1, except in Ga-rich films with no In.", "r²SCAN": -0.15}, {"member": "cell 1, site 80", "note": "Its form is of a sort that in HSE06 is almost never as stable as charge +1, except in Ga-rich films with no In.", "r²SCAN": -0.06}, {"member": "cell 2, site 114", "note": "Its form is of a sort that in HSE06 is almost never as stable as charge +1, except in Ga-rich films with no In.", "r²SCAN": -0.07}, {"member": "cell 2, site 148", "note": "Its form lies over another that a wider search found at its site. Its form is of a sort that in HSE06 is almost never as stable as charge +1, except in Ga-rich films with no In.", "r²SCAN": -0.26}, {"member": "cell 2, site 148, from a later search", "note": "Its form lies over another that a wider search found at its site. Its form is of a sort that in HSE06 is almost never as stable as charge +1, except in Ga-rich films with no In. Its form relaxes to another structure in HSE06.", "r²SCAN": -0.17}, {"member": "cell 2, site 154", "note": "Its form lies over another that a wider search found at its site. Its form is of a sort that in HSE06 is almost never as stable as charge +1, except in Ga-rich films with no In.", "r²SCAN": 0.27}, {"member": "cell 3, site 104", "note": "Its form is of a sort that in HSE06 is almost never as stable as charge +1, except in Ga-rich films with no In.", "r²SCAN": -0.19}, {"member": "cell 3, site 144", "note": "Its form is of a sort that in HSE06 is almost never as stable as charge +1, except in Ga-rich films with no In."}, {"member": "cell 3, site 165", "note": "Its form is of a sort that in HSE06 is almost never as stable as charge +1, except in Ga-rich films with no In.", "r²SCAN": 0.04}, {"member": "cell 4, site 104", "note": "Its form is of a sort that in HSE06 is almost never as stable as charge +1, except in Ga-rich films with no In."}, {"member": "cell 4, site 179", "note": "Its form lies over another that a wider search found at its site. Its form is of a sort that in HSE06 is almost never as stable as charge +1, except in Ga-rich films with no In.", "r²SCAN": -0.15}, {"member": "cell 4, site 93", "note": "Its form lies over another that a wider search found at its site. Its form is of a sort that in HSE06 is almost never as stable as charge +1, except in Ga-rich films with no In.", "r²SCAN": 0.08}, {"member": "cell 4, site 93, from a later search", "note": "Its form is of a sort that in HSE06 is almost never as stable as charge +1, except in Ga-rich films with no In.", "r²SCAN": -0.17}, {"member": "cell 5, site 112", "note": "Its form lies over another that a wider search found at its site. Its form is of a sort that in HSE06 is almost never as stable as charge +1, except in Ga-rich films with no In.", "r²SCAN": -0.18}, {"member": "cell 5, site 136", "note": "Its form lies over another that a wider search found at its site. Its form is of a sort that in HSE06 is almost never as stable as charge +1, except in Ga-rich films with no In."}, {"note": "Its form is of a sort that in HSE06 is almost never as stable as charge +1, except in Ga-rich films with no In.", "r²SCAN": -0.01}, {"member": "cell 5, site 165", "note": "Its form is of a sort that in HSE06 is almost never as stable as charge +1, except in Ga-rich films with no In.", "r²SCAN": 0.1}, {"member": "cell 6, site 112", "note": "Its form is of a sort that in HSE06 is almost never as stable as charge +1, except in Ga-rich films with no In.", "r²SCAN": -0.07}, {"member": "cell 6, site 126", "note": "Its form is of a sort that in HSE06 is almost never as stable as charge +1, except in Ga-rich films with no In.", "r²SCAN": -0.2}, {"member": "cell 6, site 144", "note": "Its form leaves a lasting rearrangement of the film. Its form is of a sort that in HSE06 is almost never as stable as charge +1, except in Ga-rich films with no In."}, {"member": "cell 7, site 131", "note": "Its form is of a sort that in HSE06 is almost never as stable as charge +1, except in Ga-rich films with no In."}, {"member": "cell 7, site 166", "note": "Its form is of a sort that in HSE06 is almost never as stable as charge +1, except in Ga-rich films with no In.", "r²SCAN": -0.16}, {"member": "cell 7, site 179", "note": "Its form leaves a lasting rearrangement of the film. Its form is of a sort that in HSE06 is almost never as stable as charge +1, except in Ga-rich films with no In.", "r²SCAN": -0.19}, {"member": "cell 8, site 129", "note": "Its form leaves a lasting rearrangement of the film. Its form is of a sort that in HSE06 is almost never as stable as charge +1, except in Ga-rich films with no In.", "r²SCAN": 0.03}, {"member": "cell 8, site 156", "note": "Its form is of a sort that in HSE06 is almost never as stable as charge +1, except in Ga-rich films with no In."}, {"member": "cell 8, site 83", "note": "Its form is of a sort that in HSE06 is almost never as stable as charge +1, except in Ga-rich films with no In."}]}, {"quantity": "the change from the perfect film in the number of the cell's O with an initial-state shift of over +0.8 eV at charge −1 (with two electrons trapped on metals)", "methods_and_checks": ["Plane-wave PAW DFT in VASP 6.6.1, with the potentials In_d, Ga_d_GW, Zn, O and H, at 450 eV, in a periodic amorphous cell of about 72 metal atoms, made self-consistent at the one k-point (¼, ¼, ¼). Each run begins with a rough one in PBEsol, which in a charged cell gives a BRMIX warning, as it starts from neutral atoms. Every run is a single point at a structure that r²SCAN relaxed in our DFT code, in a cell that a learned potential had quenched. A defect's structure is a minimum from a search about one site. It needn't be the lowest there, nor its charge the stable one. The cell has one defect for about 100 O, and a uniform background cancels any charge. Its O are matched to the perfect film's by the least movement, which also names any vacant site, and a distance from the defect is from the nearest of that site and its H. r²SCAN and LAK are meta-GGAs, and HSE06 is a screened hybrid. A shift is a core electron's binding energy, as XPS sees it, less its element's mean in the perfect cell. An initial-state shift has no hole, and is that of the depth of r²SCAN's 1s level, for the metals too. A shift with the hole comes from the cost in total energy of taking an electron from one atom's O 1s, In 3d, Ga 2p or Zn 2p shell and out of the cell, while the valence electrons relax, without spin, and the atoms and the other core electrons are held. That cost less the 1s level's depth is set against its mean over eight O, or two atoms of that metal, drawn at random from the perfect cell, and the difference is added to the initial-state shift. A defect's cell is aligned with the perfect one on the levels of the half of the atoms that lie furthest from the defect. The atoms described are any hydroxyl's O, the nearest metal to any H on metal and, where electrons are trapped, the nearby metal or pair of metals whose spheres gain most s electrons in r²SCAN. Beside an H, those must also match the metals that hold the electrons in our DFT code. If that leaves no O or no metal, the most changed one is added, which is that within 4 Å whose 1s level the defect moves most, up or down. In, Ga and Zn count as bonded to O within 2.65, 2.35 and 2.5 Å, and to H within 2.45, 2.2 and 2.25, and H to O within 1.3. An initial-state shift can have the wrong sign beside a defect: in our first 450 or so defects, r²SCAN's hole added 0.4 to 1.0 eV at a hydroxyl, and took 0.3 to 1.0 eV from a metal with trapped electrons, 0.2 ± 0.1 from a hydride's metal and 0.1 ± 0.2 from an O beside a vacancy. Beside a charged defect that was alone, with no free carriers, the shifts would be roughly 0.2 eV higher for each positive charge and lower for each negative one, which can be 100% of them, and that isn't added. The few drawn atoms leave the zero of the shifts with a hole unsure by about 0.04 eV, or 8% of a shift of 0.5 eV. In five defects' cells, a cutoff of 600 eV or four k-points moved r²SCAN's shifts by at most 0.01 eV, or 2% of their mean size. Between gases, such shifts were within about 5% of those of PySCF with all electrons, though each metal had only two or three gases. No larger cell was tried, and no second code has repeated a film. Against hydroxyls' measured O 1s shifts in eight crystalline hydroxides and oxyhydroxides, r²SCAN's were 14% (0.16 eV) off on average, mostly too small, which passes our bar of 25%. LAK's and HSE06's were 12% off. In amorphous InGaZnO₄, ZnGa₂O₄ and ZnAl₂O₄, seven separations of O 1s from a metal's line, less the same in that metal's own oxide, were 92% (0.23 eV) off in r²SCAN, which misses that bar, though the sources themselves scatter by 0.1 to 0.3 eV. The shifts of metal–metal bonds in GaSe and InSe had the right sign and were 33% too small, but are too few for a test. No shift at a vacancy or a hydride was checked."], "members": [{"member": "cell 1, site 108", "note": "Its form is of a sort that in HSE06 is almost never as stable as charge +1, except in Ga-rich films with no In.", "r²SCAN": 0.0}, {"member": "cell 1, site 178", "note": "Its form leaves a lasting rearrangement of the film. Its form is of a sort that in HSE06 is almost never as stable as charge +1, except in Ga-rich films with no In.", "r²SCAN": 0.0}, {"member": "cell 1, site 80", "note": "Its form is of a sort that in HSE06 is almost never as stable as charge +1, except in Ga-rich films with no In.", "r²SCAN": 0.0}, {"member": "cell 2, site 114", "note": "Its form is of a sort that in HSE06 is almost never as stable as charge +1, except in Ga-rich films with no In.", "r²SCAN": -1.0}, {"member": "cell 2, site 148", "note": "Its form lies over another that a wider search found at its site. Its form is of a sort that in HSE06 is almost never as stable as charge +1, except in Ga-rich films with no In.", "r²SCAN": -1.0}, {"member": "cell 2, site 148, from a later search", "note": "Its form lies over another that a wider search found at its site. Its form is of a sort that in HSE06 is almost never as stable as charge +1, except in Ga-rich films with no In. Its form relaxes to another structure in HSE06.", "r²SCAN": -2.0}, {"member": "cell 2, site 154", "note": "Its form lies over another that a wider search found at its site. Its form is of a sort that in HSE06 is almost never as stable as charge +1, except in Ga-rich films with no In.", "r²SCAN": 0.0}, {"member": "cell 3, site 104", "note": "Its form is of a sort that in HSE06 is almost never as stable as charge +1, except in Ga-rich films with no In.", "r²SCAN": -1.0}, {"member": "cell 3, site 144", "note": "Its form is of a sort that in HSE06 is almost never as stable as charge +1, except in Ga-rich films with no In.", "r²SCAN": -1.0}, {"member": "cell 3, site 165", "note": "Its form is of a sort that in HSE06 is almost never as stable as charge +1, except in Ga-rich films with no In.", "r²SCAN": 1.0}, {"member": "cell 4, site 104", "note": "Its form is of a sort that in HSE06 is almost never as stable as charge +1, except in Ga-rich films with no In.", "r²SCAN": -1.0}, {"member": "cell 4, site 179", "note": "Its form lies over another that a wider search found at its site. Its form is of a sort that in HSE06 is almost never as stable as charge +1, except in Ga-rich films with no In.", "r²SCAN": -1.0}, {"member": "cell 4, site 93", "note": "Its form lies over another that a wider search found at its site. Its form is of a sort that in HSE06 is almost never as stable as charge +1, except in Ga-rich films with no In.", "r²SCAN": -1.0}, {"member": "cell 4, site 93, from a later search", "note": "Its form is of a sort that in HSE06 is almost never as stable as charge +1, except in Ga-rich films with no In.", "r²SCAN": 0.0}, {"member": "cell 5, site 112", "note": "Its form lies over another that a wider search found at its site. Its form is of a sort that in HSE06 is almost never as stable as charge +1, except in Ga-rich films with no In.", "r²SCAN": 0.0}, {"member": "cell 5, site 136", "note": "Its form lies over another that a wider search found at its site. Its form is of a sort that in HSE06 is almost never as stable as charge +1, except in Ga-rich films with no In.", "r²SCAN": 0.0}, {"note": "Its form is of a sort that in HSE06 is almost never as stable as charge +1, except in Ga-rich films with no In.", "r²SCAN": -1.0}, {"member": "cell 5, site 165", "note": "Its form is of a sort that in HSE06 is almost never as stable as charge +1, except in Ga-rich films with no In.", "r²SCAN": 0.0}, {"member": "cell 6, site 112", "note": "Its form is of a sort that in HSE06 is almost never as stable as charge +1, except in Ga-rich films with no In.", "r²SCAN": -1.0}, {"member": "cell 6, site 126", "note": "Its form is of a sort that in HSE06 is almost never as stable as charge +1, except in Ga-rich films with no In.", "r²SCAN": 0.0}, {"member": "cell 6, site 144", "note": "Its form leaves a lasting rearrangement of the film. Its form is of a sort that in HSE06 is almost never as stable as charge +1, except in Ga-rich films with no In.", "r²SCAN": -1.0}, {"member": "cell 7, site 131", "note": "Its form is of a sort that in HSE06 is almost never as stable as charge +1, except in Ga-rich films with no In.", "r²SCAN": 1.0}, {"member": "cell 7, site 166", "note": "Its form is of a sort that in HSE06 is almost never as stable as charge +1, except in Ga-rich films with no In.", "r²SCAN": 0.0}, {"member": "cell 7, site 179", "note": "Its form leaves a lasting rearrangement of the film. Its form is of a sort that in HSE06 is almost never as stable as charge +1, except in Ga-rich films with no In.", "r²SCAN": -2.0}, {"member": "cell 8, site 129", "note": "Its form leaves a lasting rearrangement of the film. Its form is of a sort that in HSE06 is almost never as stable as charge +1, except in Ga-rich films with no In.", "r²SCAN": 0.0}, {"member": "cell 8, site 156", "note": "Its form is of a sort that in HSE06 is almost never as stable as charge +1, except in Ga-rich films with no In.", "r²SCAN": 0.0}, {"member": "cell 8, site 83", "note": "Its form is of a sort that in HSE06 is almost never as stable as charge +1, except in Ga-rich films with no In.", "r²SCAN": 0.0}]}, {"quantity": "the change from the perfect film in the mean initial-state shift of the O within 4 Å of the defect at charge +1, in eV", "methods_and_checks": ["Plane-wave PAW DFT in VASP 6.6.1, with the potentials In_d, Ga_d_GW, Zn, O and H, at 450 eV, in a periodic amorphous cell of about 72 metal atoms, made self-consistent at the one k-point (¼, ¼, ¼). Each run begins with a rough one in PBEsol, which in a charged cell gives a BRMIX warning, as it starts from neutral atoms. Every run is a single point at a structure that r²SCAN relaxed in our DFT code, in a cell that a learned potential had quenched. A defect's structure is a minimum from a search about one site. It needn't be the lowest there, nor its charge the stable one. The cell has one defect for about 100 O, and a uniform background cancels any charge. Its O are matched to the perfect film's by the least movement, which also names any vacant site, and a distance from the defect is from the nearest of that site and its H. r²SCAN and LAK are meta-GGAs, and HSE06 is a screened hybrid. A shift is a core electron's binding energy, as XPS sees it, less its element's mean in the perfect cell. An initial-state shift has no hole, and is that of the depth of r²SCAN's 1s level, for the metals too. A shift with the hole comes from the cost in total energy of taking an electron from one atom's O 1s, In 3d, Ga 2p or Zn 2p shell and out of the cell, while the valence electrons relax, without spin, and the atoms and the other core electrons are held. That cost less the 1s level's depth is set against its mean over eight O, or two atoms of that metal, drawn at random from the perfect cell, and the difference is added to the initial-state shift. A defect's cell is aligned with the perfect one on the levels of the half of the atoms that lie furthest from the defect. The atoms described are any hydroxyl's O, the nearest metal to any H on metal and, where electrons are trapped, the nearby metal or pair of metals whose spheres gain most s electrons in r²SCAN. Beside an H, those must also match the metals that hold the electrons in our DFT code. If that leaves no O or no metal, the most changed one is added, which is that within 4 Å whose 1s level the defect moves most, up or down. In, Ga and Zn count as bonded to O within 2.65, 2.35 and 2.5 Å, and to H within 2.45, 2.2 and 2.25, and H to O within 1.3. An initial-state shift can have the wrong sign beside a defect: in our first 450 or so defects, r²SCAN's hole added 0.4 to 1.0 eV at a hydroxyl, and took 0.3 to 1.0 eV from a metal with trapped electrons, 0.2 ± 0.1 from a hydride's metal and 0.1 ± 0.2 from an O beside a vacancy. Beside a charged defect that was alone, with no free carriers, the shifts would be roughly 0.2 eV higher for each positive charge and lower for each negative one, which can be 100% of them, and that isn't added. The few drawn atoms leave the zero of the shifts with a hole unsure by about 0.04 eV, or 8% of a shift of 0.5 eV. In five defects' cells, a cutoff of 600 eV or four k-points moved r²SCAN's shifts by at most 0.01 eV, or 2% of their mean size. Between gases, such shifts were within about 5% of those of PySCF with all electrons, though each metal had only two or three gases. No larger cell was tried, and no second code has repeated a film. Against hydroxyls' measured O 1s shifts in eight crystalline hydroxides and oxyhydroxides, r²SCAN's were 14% (0.16 eV) off on average, mostly too small, which passes our bar of 25%. LAK's and HSE06's were 12% off. In amorphous InGaZnO₄, ZnGa₂O₄ and ZnAl₂O₄, seven separations of O 1s from a metal's line, less the same in that metal's own oxide, were 92% (0.23 eV) off in r²SCAN, which misses that bar, though the sources themselves scatter by 0.1 to 0.3 eV. The shifts of metal–metal bonds in GaSe and InSe had the right sign and were 33% too small, but are too few for a test. No shift at a vacancy or a hydride was checked."], "members": [{"member": "cell 1, site 108", "r²SCAN": 0.2}, {"member": "cell 1, site 178", "r²SCAN": 0.1}, {"member": "cell 1, site 80", "r²SCAN": -0.06}, {"member": "cell 2, site 114", "r²SCAN": 0.23}, {"member": "cell 2, site 148", "r²SCAN": 0.18}, {"member": "cell 2, site 154", "r²SCAN": 0.28}, {"member": "cell 3, site 104"}, {"member": "cell 3, site 144", "r²SCAN": 0.06}, {"member": "cell 3, site 165", "note": "Its form leaves a lasting rearrangement of the film."}, {"member": "cell 4, site 104", "r²SCAN": 0.06}, {"member": "cell 4, site 179", "note": "Its form leaves a lasting rearrangement of the film.", "r²SCAN": -0.02}, {"member": "cell 4, site 93"}, {"member": "cell 5, site 112"}, {"member": "cell 5, site 136", "r²SCAN": -0.04}, {"member": "cell 5, site 165"}, {"member": "cell 6, site 112", "r²SCAN": 0.08}, {"member": "cell 6, site 126", "r²SCAN": 0.23}, {"member": "cell 6, site 144", "r²SCAN": 0.24}, {"member": "cell 7, site 131", "r²SCAN": 0.16}, {"member": "cell 7, site 166"}, {"member": "cell 7, site 179", "r²SCAN": 0.16}, {"member": "cell 8, site 129", "r²SCAN": 0.3}, {"member": "cell 8, site 156", "r²SCAN": 0.16}, {"member": "cell 8, site 83", "r²SCAN": 0.1}]}, {"quantity": "the change from the perfect film in the number of the cell's O with an initial-state shift of over +0.8 eV at charge +1", "methods_and_checks": ["Plane-wave PAW DFT in VASP 6.6.1, with the potentials In_d, Ga_d_GW, Zn, O and H, at 450 eV, in a periodic amorphous cell of about 72 metal atoms, made self-consistent at the one k-point (¼, ¼, ¼). Each run begins with a rough one in PBEsol, which in a charged cell gives a BRMIX warning, as it starts from neutral atoms. Every run is a single point at a structure that r²SCAN relaxed in our DFT code, in a cell that a learned potential had quenched. A defect's structure is a minimum from a search about one site. It needn't be the lowest there, nor its charge the stable one. The cell has one defect for about 100 O, and a uniform background cancels any charge. Its O are matched to the perfect film's by the least movement, which also names any vacant site, and a distance from the defect is from the nearest of that site and its H. r²SCAN and LAK are meta-GGAs, and HSE06 is a screened hybrid. A shift is a core electron's binding energy, as XPS sees it, less its element's mean in the perfect cell. An initial-state shift has no hole, and is that of the depth of r²SCAN's 1s level, for the metals too. A shift with the hole comes from the cost in total energy of taking an electron from one atom's O 1s, In 3d, Ga 2p or Zn 2p shell and out of the cell, while the valence electrons relax, without spin, and the atoms and the other core electrons are held. That cost less the 1s level's depth is set against its mean over eight O, or two atoms of that metal, drawn at random from the perfect cell, and the difference is added to the initial-state shift. A defect's cell is aligned with the perfect one on the levels of the half of the atoms that lie furthest from the defect. The atoms described are any hydroxyl's O, the nearest metal to any H on metal and, where electrons are trapped, the nearby metal or pair of metals whose spheres gain most s electrons in r²SCAN. Beside an H, those must also match the metals that hold the electrons in our DFT code. If that leaves no O or no metal, the most changed one is added, which is that within 4 Å whose 1s level the defect moves most, up or down. In, Ga and Zn count as bonded to O within 2.65, 2.35 and 2.5 Å, and to H within 2.45, 2.2 and 2.25, and H to O within 1.3. An initial-state shift can have the wrong sign beside a defect: in our first 450 or so defects, r²SCAN's hole added 0.4 to 1.0 eV at a hydroxyl, and took 0.3 to 1.0 eV from a metal with trapped electrons, 0.2 ± 0.1 from a hydride's metal and 0.1 ± 0.2 from an O beside a vacancy. Beside a charged defect that was alone, with no free carriers, the shifts would be roughly 0.2 eV higher for each positive charge and lower for each negative one, which can be 100% of them, and that isn't added. The few drawn atoms leave the zero of the shifts with a hole unsure by about 0.04 eV, or 8% of a shift of 0.5 eV. In five defects' cells, a cutoff of 600 eV or four k-points moved r²SCAN's shifts by at most 0.01 eV, or 2% of their mean size. Between gases, such shifts were within about 5% of those of PySCF with all electrons, though each metal had only two or three gases. No larger cell was tried, and no second code has repeated a film. Against hydroxyls' measured O 1s shifts in eight crystalline hydroxides and oxyhydroxides, r²SCAN's were 14% (0.16 eV) off on average, mostly too small, which passes our bar of 25%. LAK's and HSE06's were 12% off. In amorphous InGaZnO₄, ZnGa₂O₄ and ZnAl₂O₄, seven separations of O 1s from a metal's line, less the same in that metal's own oxide, were 92% (0.23 eV) off in r²SCAN, which misses that bar, though the sources themselves scatter by 0.1 to 0.3 eV. The shifts of metal–metal bonds in GaSe and InSe had the right sign and were 33% too small, but are too few for a test. No shift at a vacancy or a hydride was checked."], "members": [{"member": "cell 1, site 108", "r²SCAN": 2.0}, {"member": "cell 1, site 178", "r²SCAN": 1.0}, {"member": "cell 1, site 80", "r²SCAN": 0.0}, {"member": "cell 2, site 114", "r²SCAN": 4.0}, {"member": "cell 2, site 148", "r²SCAN": 1.0}, {"member": "cell 2, site 154", "r²SCAN": 0.0}, {"member": "cell 3, site 104", "r²SCAN": 1.0}, {"member": "cell 3, site 144", "r²SCAN": 1.0}, {"member": "cell 3, site 165", "note": "Its form leaves a lasting rearrangement of the film.", "r²SCAN": 1.0}, {"member": "cell 4, site 104", "r²SCAN": -1.0}, {"member": "cell 4, site 179", "note": "Its form leaves a lasting rearrangement of the film.", "r²SCAN": -1.0}, {"member": "cell 4, site 93", "r²SCAN": 1.0}, {"member": "cell 5, site 112", "r²SCAN": 1.0}, {"member": "cell 5, site 136", "r²SCAN": 0.0}, {"member": "cell 5, site 165", "r²SCAN": 1.0}, {"member": "cell 6, site 112", "r²SCAN": 1.0}, {"member": "cell 6, site 126", "r²SCAN": 0.0}, {"member": "cell 6, site 144", "r²SCAN": 2.0}, {"member": "cell 7, site 131", "r²SCAN": 1.0}, {"member": "cell 7, site 166", "r²SCAN": 1.0}, {"member": "cell 7, site 179", "r²SCAN": 6.0}, {"member": "cell 8, site 129", "r²SCAN": 2.0}, {"member": "cell 8, site 156", "r²SCAN": 1.0}, {"member": "cell 8, site 83", "r²SCAN": 1.0}]}, {"quantity": "the Ga 2p shift of the nearest metal to an H on metal at charge −1 (with two electrons trapped on metals), with the hole, in eV", "methods_and_checks": ["Plane-wave PAW DFT in VASP 6.6.1, with the potentials In_d, Ga_d_GW, Zn, O and H, at 450 eV, in a periodic amorphous cell of about 72 metal atoms, made self-consistent at the one k-point (¼, ¼, ¼). Each run begins with a rough one in PBEsol, which in a charged cell gives a BRMIX warning, as it starts from neutral atoms. Every run is a single point at a structure that r²SCAN relaxed in our DFT code, in a cell that a learned potential had quenched. A defect's structure is a minimum from a search about one site. It needn't be the lowest there, nor its charge the stable one. The cell has one defect for about 100 O, and a uniform background cancels any charge. Its O are matched to the perfect film's by the least movement, which also names any vacant site, and a distance from the defect is from the nearest of that site and its H. r²SCAN and LAK are meta-GGAs, and HSE06 is a screened hybrid. A shift is a core electron's binding energy, as XPS sees it, less its element's mean in the perfect cell. An initial-state shift has no hole, and is that of the depth of r²SCAN's 1s level, for the metals too. A shift with the hole comes from the cost in total energy of taking an electron from one atom's O 1s, In 3d, Ga 2p or Zn 2p shell and out of the cell, while the valence electrons relax, without spin, and the atoms and the other core electrons are held. That cost less the 1s level's depth is set against its mean over eight O, or two atoms of that metal, drawn at random from the perfect cell, and the difference is added to the initial-state shift. A defect's cell is aligned with the perfect one on the levels of the half of the atoms that lie furthest from the defect. The atoms described are any hydroxyl's O, the nearest metal to any H on metal and, where electrons are trapped, the nearby metal or pair of metals whose spheres gain most s electrons in r²SCAN. Beside an H, those must also match the metals that hold the electrons in our DFT code. If that leaves no O or no metal, the most changed one is added, which is that within 4 Å whose 1s level the defect moves most, up or down. In, Ga and Zn count as bonded to O within 2.65, 2.35 and 2.5 Å, and to H within 2.45, 2.2 and 2.25, and H to O within 1.3. An initial-state shift can have the wrong sign beside a defect: in our first 450 or so defects, r²SCAN's hole added 0.4 to 1.0 eV at a hydroxyl, and took 0.3 to 1.0 eV from a metal with trapped electrons, 0.2 ± 0.1 from a hydride's metal and 0.1 ± 0.2 from an O beside a vacancy. Beside a charged defect that was alone, with no free carriers, the shifts would be roughly 0.2 eV higher for each positive charge and lower for each negative one, which can be 100% of them, and that isn't added. The few drawn atoms leave the zero of the shifts with a hole unsure by about 0.04 eV, or 8% of a shift of 0.5 eV. In five defects' cells, a cutoff of 600 eV or four k-points moved r²SCAN's shifts by at most 0.01 eV, or 2% of their mean size. Between gases, such shifts were within about 5% of those of PySCF with all electrons, though each metal had only two or three gases. No larger cell was tried, and no second code has repeated a film. Against hydroxyls' measured O 1s shifts in eight crystalline hydroxides and oxyhydroxides, r²SCAN's were 14% (0.16 eV) off on average, mostly too small, which passes our bar of 25%. LAK's and HSE06's were 12% off. In amorphous InGaZnO₄, ZnGa₂O₄ and ZnAl₂O₄, seven separations of O 1s from a metal's line, less the same in that metal's own oxide, were 92% (0.23 eV) off in r²SCAN, which misses that bar, though the sources themselves scatter by 0.1 to 0.3 eV. The shifts of metal–metal bonds in GaSe and InSe had the right sign and were 33% too small, but are too few for a test. No shift at a vacancy or a hydride was checked."], "members": [{"member": "cell 1, site 108, Ga 28 (4 O and 1 H)", "note": "Its form is of a sort that in HSE06 is almost never as stable as charge +1, except in Ga-rich films with no In.", "r²SCAN": -0.51, "LAK": -0.48}, {"member": "cell 1, site 178, Ga 58 (3 O and 1 H)", "note": "Its form leaves a lasting rearrangement of the film. Its form is of a sort that in HSE06 is almost never as stable as charge +1, except in Ga-rich films with no In.", "r²SCAN": -0.39, "LAK": -0.39, "HSE06": -0.44}, {"member": "cell 1, site 80, Ga 45 (3 O and 1 H)", "note": "Its form is of a sort that in HSE06 is almost never as stable as charge +1, except in Ga-rich films with no In.", "r²SCAN": 0.19, "HSE06": 0.18}, {"member": "cell 2, site 148, Ga 19 (3 O and 1 H)", "note": "Its form lies over another that a wider search found at its site. Its form is of a sort that in HSE06 is almost never as stable as charge +1, except in Ga-rich films with no In.", "r²SCAN": -0.05, "LAK": -0.07, "HSE06": -0.06}, {"member": "cell 2, site 148, from a later search, Ga 14 (4 O and 1 H)", "note": "Its form lies over another that a wider search found at its site. Its form is of a sort that in HSE06 is almost never as stable as charge +1, except in Ga-rich films with no In. Its form relaxes to another structure in HSE06.", "r²SCAN": -0.25, "LAK": -0.25, "HSE06": -0.26}, {"member": "cell 2, site 154, Ga 46 (4 O and 1 H)", "note": "Its form lies over another that a wider search found at its site. Its form is of a sort that in HSE06 is almost never as stable as charge +1, except in Ga-rich films with no In.", "r²SCAN": 0.39, "LAK": 0.39, "HSE06": 0.43}, {"member": "cell 3, site 104, Ga 22 (4 O and 1 H)", "note": "Its form is of a sort that in HSE06 is almost never as stable as charge +1, except in Ga-rich films with no In.", "r²SCAN": -0.05, "LAK": -0.03, "HSE06": -0.1}, {"member": "cell 3, site 144, Ga 18 (4 O and 1 H)", "note": "Its form is of a sort that in HSE06 is almost never as stable as charge +1, except in Ga-rich films with no In.", "r²SCAN": -0.06, "LAK": -0.06, "HSE06": -0.08}, {"member": "cell 3, site 165, Ga 54 (4 O and 1 H)", "note": "Its form is of a sort that in HSE06 is almost never as stable as charge +1, except in Ga-rich films with no In.", "r²SCAN": 0.16, "HSE06": 0.16}, {"member": "cell 4, site 104, Ga 32 (4 O and 1 H)", "note": "Its form is of a sort that in HSE06 is almost never as stable as charge +1, except in Ga-rich films with no In.", "r²SCAN": -0.3, "LAK": -0.32, "HSE06": -0.35}, {"member": "cell 4, site 179, Ga 8 (4 O and 1 H)", "note": "Its form lies over another that a wider search found at its site. Its form is of a sort that in HSE06 is almost never as stable as charge +1, except in Ga-rich films with no In.", "LAK": -0.16, "HSE06": -0.16}, {"member": "cell 4, site 93, from a later search, Ga 57 (4 O and 1 H)", "note": "Its form is of a sort that in HSE06 is almost never as stable as charge +1, except in Ga-rich films with no In.", "r²SCAN": -0.27, "LAK": -0.28, "HSE06": -0.28}, {"member": "cell 5, site 112, Ga 19 (3 O and 1 H)", "note": "Its form lies over another that a wider search found at its site. Its form is of a sort that in HSE06 is almost never as stable as charge +1, except in Ga-rich films with no In.", "r²SCAN": 0.02, "LAK": 0.01, "HSE06": -0.01}, {"note": "Its form lies over another that a wider search found at its site. Its form is of a sort that in HSE06 is almost never as stable as charge +1, except in Ga-rich films with no In.", "r²SCAN": -0.49, "LAK": -0.5, "HSE06": -0.53}, {"note": "Its form is of a sort that in HSE06 is almost never as stable as charge +1, except in Ga-rich films with no In.", "r²SCAN": -0.81, "LAK": -0.85, "HSE06": -0.86}, {"member": "cell 5, site 165, Ga 4 (4 O and 1 H)", "note": "Its form is of a sort that in HSE06 is almost never as stable as charge +1, except in Ga-rich films with no In.", "r²SCAN": -0.34, "LAK": -0.33, "HSE06": -0.36}, {"member": "cell 6, site 112, Ga 4 (3 O and 1 H)", "note": "Its form is of a sort that in HSE06 is almost never as stable as charge +1, except in Ga-rich films with no In.", "r²SCAN": -0.26, "LAK": -0.27, "HSE06": -0.27}, {"member": "cell 6, site 126, Ga 45 (4 O and 1 H)", "note": "Its form is of a sort that in HSE06 is almost never as stable as charge +1, except in Ga-rich films with no In.", "r²SCAN": -0.63, "LAK": -0.64, "HSE06": -0.66}, {"member": "cell 7, site 131, Ga 19 (5 O and 1 H)", "note": "Its form is of a sort that in HSE06 is almost never as stable as charge +1, except in Ga-rich films with no In.", "r²SCAN": -0.62, "LAK": -0.6, "HSE06": -0.67}, {"member": "cell 7, site 166, Ga 42 (4 O and 1 H)", "note": "Its form is of a sort that in HSE06 is almost never as stable as charge +1, except in Ga-rich films with no In.", "HSE06": -0.33}, {"member": "cell 7, site 179, Ga 48 (4 O and 1 H)", "note": "Its form leaves a lasting rearrangement of the film. Its form is of a sort that in HSE06 is almost never as stable as charge +1, except in Ga-rich films with no In.", "r²SCAN": -0.71, "LAK": -0.71, "HSE06": -0.77}, {"member": "cell 8, site 129, Ga 38 (3 O and 1 H)", "note": "Its form leaves a lasting rearrangement of the film. Its form is of a sort that in HSE06 is almost never as stable as charge +1, except in Ga-rich films with no In.", "r²SCAN": -0.38, "LAK": -0.38, "HSE06": -0.4}, {"member": "cell 8, site 156, Ga 20 (4 O and 1 H)", "note": "Its form is of a sort that in HSE06 is almost never as stable as charge +1, except in Ga-rich films with no In.", "r²SCAN": -0.41, "LAK": -0.39, "HSE06": -0.43}, {"member": "cell 8, site 83, Ga 59 (4 O and 1 H)", "note": "Its form is of a sort that in HSE06 is almost never as stable as charge +1, except in Ga-rich films with no In.", "r²SCAN": -0.39, "LAK": -0.38, "HSE06": -0.41}]}, {"quantity": "the Ga 2p shift of a metal with a share of the trapped electrons at charge −1 (with two electrons trapped on metals), with the hole, in eV", "methods_and_checks": ["Plane-wave PAW DFT in VASP 6.6.1, with the potentials In_d, Ga_d_GW, Zn, O and H, at 450 eV, in a periodic amorphous cell of about 72 metal atoms, made self-consistent at the one k-point (¼, ¼, ¼). Each run begins with a rough one in PBEsol, which in a charged cell gives a BRMIX warning, as it starts from neutral atoms. Every run is a single point at a structure that r²SCAN relaxed in our DFT code, in a cell that a learned potential had quenched. A defect's structure is a minimum from a search about one site. It needn't be the lowest there, nor its charge the stable one. The cell has one defect for about 100 O, and a uniform background cancels any charge. Its O are matched to the perfect film's by the least movement, which also names any vacant site, and a distance from the defect is from the nearest of that site and its H. r²SCAN and LAK are meta-GGAs, and HSE06 is a screened hybrid. A shift is a core electron's binding energy, as XPS sees it, less its element's mean in the perfect cell. An initial-state shift has no hole, and is that of the depth of r²SCAN's 1s level, for the metals too. A shift with the hole comes from the cost in total energy of taking an electron from one atom's O 1s, In 3d, Ga 2p or Zn 2p shell and out of the cell, while the valence electrons relax, without spin, and the atoms and the other core electrons are held. That cost less the 1s level's depth is set against its mean over eight O, or two atoms of that metal, drawn at random from the perfect cell, and the difference is added to the initial-state shift. A defect's cell is aligned with the perfect one on the levels of the half of the atoms that lie furthest from the defect. The atoms described are any hydroxyl's O, the nearest metal to any H on metal and, where electrons are trapped, the nearby metal or pair of metals whose spheres gain most s electrons in r²SCAN. Beside an H, those must also match the metals that hold the electrons in our DFT code. If that leaves no O or no metal, the most changed one is added, which is that within 4 Å whose 1s level the defect moves most, up or down. In, Ga and Zn count as bonded to O within 2.65, 2.35 and 2.5 Å, and to H within 2.45, 2.2 and 2.25, and H to O within 1.3. An initial-state shift can have the wrong sign beside a defect: in our first 450 or so defects, r²SCAN's hole added 0.4 to 1.0 eV at a hydroxyl, and took 0.3 to 1.0 eV from a metal with trapped electrons, 0.2 ± 0.1 from a hydride's metal and 0.1 ± 0.2 from an O beside a vacancy. Beside a charged defect that was alone, with no free carriers, the shifts would be roughly 0.2 eV higher for each positive charge and lower for each negative one, which can be 100% of them, and that isn't added. The few drawn atoms leave the zero of the shifts with a hole unsure by about 0.04 eV, or 8% of a shift of 0.5 eV. In five defects' cells, a cutoff of 600 eV or four k-points moved r²SCAN's shifts by at most 0.01 eV, or 2% of their mean size. Between gases, such shifts were within about 5% of those of PySCF with all electrons, though each metal had only two or three gases. No larger cell was tried, and no second code has repeated a film. Against hydroxyls' measured O 1s shifts in eight crystalline hydroxides and oxyhydroxides, r²SCAN's were 14% (0.16 eV) off on average, mostly too small, which passes our bar of 25%. LAK's and HSE06's were 12% off. In amorphous InGaZnO₄, ZnGa₂O₄ and ZnAl₂O₄, seven separations of O 1s from a metal's line, less the same in that metal's own oxide, were 92% (0.23 eV) off in r²SCAN, which misses that bar, though the sources themselves scatter by 0.1 to 0.3 eV. The shifts of metal–metal bonds in GaSe and InSe had the right sign and were 33% too small, but are too few for a test. No shift at a vacancy or a hydride was checked."], "members": [{"member": "cell 1, site 108, Ga 55 (3 O)", "note": "Its form is of a sort that in HSE06 is almost never as stable as charge +1, except in Ga-rich films with no In.", "r²SCAN": -0.02, "LAK": -0.02, "HSE06": -0.07}, {"member": "cell 1, site 108, Ga 56 (3 O)", "note": "Its form is of a sort that in HSE06 is almost never as stable as charge +1, except in Ga-rich films with no In.", "r²SCAN": -0.08, "LAK": -0.08}, {"member": "cell 1, site 178, Ga 31 (3 O)", "note": "Its form leaves a lasting rearrangement of the film. Its form is of a sort that in HSE06 is almost never as stable as charge +1, except in Ga-rich films with no In.", "r²SCAN": -0.51}, {"member": "cell 1, site 178, Ga 6 (3 O and 1 H)", "note": "Its form leaves a lasting rearrangement of the film. Its form is of a sort that in HSE06 is almost never as stable as charge +1, except in Ga-rich films with no In.", "r²SCAN": -0.36, "LAK": -0.38, "HSE06": -0.4}, {"member": "cell 1, site 80, Ga 18 (3 O)", "note": "Its form is of a sort that in HSE06 is almost never as stable as charge +1, except in Ga-rich films with no In.", "r²SCAN": -0.41, "LAK": -0.43, "HSE06": -0.46}, {"member": "cell 1, site 80, Ga 57 (3 O)", "note": "Its form is of a sort that in HSE06 is almost never as stable as charge +1, except in Ga-rich films with no In.", "LAK": -0.11, "HSE06": -0.16}, {"note": "Its form is of a sort that in HSE06 is almost never as stable as charge +1, except in Ga-rich films with no In.", "r²SCAN": -0.02, "LAK": -0.04, "HSE06": -0.02}, {"note": "Its form is of a sort that in HSE06 is almost never as stable as charge +1, except in Ga-rich films with no In."}, {"member": "cell 2, site 148, Ga 35 (3 O)", "note": "Its form lies over another that a wider search found at its site. Its form is of a sort that in HSE06 is almost never as stable as charge +1, except in Ga-rich films with no In.", "r²SCAN": -0.4, "LAK": -0.42, "HSE06": -0.42}, {"member": "cell 2, site 148, from a later search, Ga 19 (4 O)", "note": "Its form lies over another that a wider search found at its site. Its form is of a sort that in HSE06 is almost never as stable as charge +1, except in Ga-rich films with no In. Its form relaxes to another structure in HSE06.", "r²SCAN": -0.49, "LAK": -0.5, "HSE06": -0.51}, {"member": "cell 2, site 148, from a later search, Ga 39 (3 O)", "note": "Its form lies over another that a wider search found at its site. Its form is of a sort that in HSE06 is almost never as stable as charge +1, except in Ga-rich films with no In. Its form relaxes to another structure in HSE06.", "r²SCAN": -0.38, "LAK": -0.39, "HSE06": -0.38}, {"member": "cell 2, site 154, Ga 35 (3 O)", "note": "Its form lies over another that a wider search found at its site. Its form is of a sort that in HSE06 is almost never as stable as charge +1, except in Ga-rich films with no In.", "r²SCAN": -1.34, "LAK": -1.35, "HSE06": -1.44}, {"member": "cell 3, site 104, Ga 24 (3 O)", "note": "Its form is of a sort that in HSE06 is almost never as stable as charge +1, except in Ga-rich films with no In.", "r²SCAN": -0.75, "LAK": -0.8, "HSE06": -0.82}, {"member": "cell 3, site 104, Ga 7 (4 O)", "note": "Its form is of a sort that in HSE06 is almost never as stable as charge +1, except in Ga-rich films with no In.", "r²SCAN": -0.72, "LAK": -0.75, "HSE06": -0.8}, {"member": "cell 3, site 144, Ga 41 (3 O)", "note": "Its form is of a sort that in HSE06 is almost never as stable as charge +1, except in Ga-rich films with no In.", "r²SCAN": -0.49, "LAK": -0.53, "HSE06": -0.54}, {"member": "cell 3, site 144, Ga 58 (3 O)", "note": "Its form is of a sort that in HSE06 is almost never as stable as charge +1, except in Ga-rich films with no In.", "HSE06": -0.59}, {"member": "cell 3, site 165, Ga 4 (3 O)", "note": "Its form is of a sort that in HSE06 is almost never as stable as charge +1, except in Ga-rich films with no In.", "r²SCAN": -0.28, "LAK": -0.32, "HSE06": -0.3}, {"member": "cell 3, site 165, Ga 40 (3 O)", "note": "Its form is of a sort that in HSE06 is almost never as stable as charge +1, except in Ga-rich films with no In.", "r²SCAN": -0.62, "LAK": -0.67, "HSE06": -0.68}, {"member": "cell 4, site 104, Ga 26 (3 O)", "note": "Its form is of a sort that in HSE06 is almost never as stable as charge +1, except in Ga-rich films with no In.", "r²SCAN": -0.3, "LAK": -0.32, "HSE06": -0.33}, {"member": "cell 4, site 104, Ga 65 (3 O)", "note": "Its form is of a sort that in HSE06 is almost never as stable as charge +1, except in Ga-rich films with no In.", "r²SCAN": -0.16, "LAK": -0.18, "HSE06": -0.17}, {"member": "cell 4, site 179, Ga 49 (3 O)", "note": "Its form lies over another that a wider search found at its site. Its form is of a sort that in HSE06 is almost never as stable as charge +1, except in Ga-rich films with no In.", "r²SCAN": -0.43, "LAK": -0.5, "HSE06": -0.47}, {"member": "cell 4, site 179, Ga 66 (3 O)", "note": "Its form lies over another that a wider search found at its site. Its form is of a sort that in HSE06 is almost never as stable as charge +1, except in Ga-rich films with no In.", "r²SCAN": -0.06, "LAK": -0.08, "HSE06": -0.07}, {"member": "cell 4, site 93, Ga 41 (2 O and 1 H)", "note": "Its form lies over another that a wider search found at its site. Its form is of a sort that in HSE06 is almost never as stable as charge +1, except in Ga-rich films with no In.", "r²SCAN": -0.42, "LAK": -0.49, "HSE06": -0.45}, {"member": "cell 4, site 93, Ga 42 (3 O)", "note": "Its form lies over another that a wider search found at its site. Its form is of a sort that in HSE06 is almost never as stable as charge +1, except in Ga-rich films with no In.", "r²SCAN": -0.4, "LAK": -0.48, "HSE06": -0.43}, {"member": "cell 4, site 93, from a later search, Ga 31 (4 O)", "note": "Its form is of a sort that in HSE06 is almost never as stable as charge +1, except in Ga-rich films with no In.", "r²SCAN": -0.66, "LAK": -0.72, "HSE06": -0.71}, {"member": "cell 4, site 93, from a later search, Ga 41 (3 O)", "note": "Its form is of a sort that in HSE06 is almost never as stable as charge +1, except in Ga-rich films with no In.", "r²SCAN": -0.9, "LAK": -0.96, "HSE06": -0.95}, {"member": "cell 5, site 112, Ga 11 (3 O)", "note": "Its form lies over another that a wider search found at its site. Its form is of a sort that in HSE06 is almost never as stable as charge +1, except in Ga-rich films with no In.", "r²SCAN": -0.44, "LAK": -0.43, "HSE06": -0.48}, {"member": "cell 5, site 112, Ga 23 (3 O)", "note": "Its form lies over another that a wider search found at its site. Its form is of a sort that in HSE06 is almost never as stable as charge +1, except in Ga-rich films with no In.", "r²SCAN": -0.76, "LAK": -0.81, "HSE06": -0.81}, {"note": "Its form lies over another that a wider search found at its site. Its form is of a sort that in HSE06 is almost never as stable as charge +1, except in Ga-rich films with no In.", "r²SCAN": -0.44, "LAK": -0.48, "HSE06": -0.48}, {"note": "Its form lies over another that a wider search found at its site. Its form is of a sort that in HSE06 is almost never as stable as charge +1, except in Ga-rich films with no In.", "r²SCAN": -0.68, "LAK": -0.72, "HSE06": -0.74}, {"note": "Its form is of a sort that in HSE06 is almost never as stable as charge +1, except in Ga-rich films with no In.", "LAK": -0.32, "HSE06": -0.34}, {"note": "Its form is of a sort that in HSE06 is almost never as stable as charge +1, except in Ga-rich films with no In.", "HSE06": -0.32}, {"member": "cell 5, site 165, Ga 42 (4 O)", "note": "Its form is of a sort that in HSE06 is almost never as stable as charge +1, except in Ga-rich films with no In.", "r²SCAN": -1.1, "LAK": -1.13, "HSE06": -1.2}, {"member": "cell 5, site 165, Ga 59 (4 O)", "note": "Its form is of a sort that in HSE06 is almost never as stable as charge +1, except in Ga-rich films with no In.", "r²SCAN": -1.14, "LAK": -1.19, "HSE06": -1.25}, {"member": "cell 6, site 112, Ga 10 (3 O)", "note": "Its form is of a sort that in HSE06 is almost never as stable as charge +1, except in Ga-rich films with no In.", "r²SCAN": -0.39, "LAK": -0.39, "HSE06": -0.41}, {"member": "cell 6, site 112, Ga 16 (4 O)", "note": "Its form is of a sort that in HSE06 is almost never as stable as charge +1, except in Ga-rich films with no In.", "r²SCAN": -0.24, "LAK": -0.25, "HSE06": -0.26}, {"member": "cell 6, site 126, Ga 49 (3 O and 1 H)", "note": "Its form is of a sort that in HSE06 is almost never as stable as charge +1, except in Ga-rich films with no In.", "r²SCAN": -0.82, "LAK": -0.86, "HSE06": -0.85}, {"member": "cell 6, site 126, Ga 52 (3 O)", "note": "Its form is of a sort that in HSE06 is almost never as stable as charge +1, except in Ga-rich films with no In.", "r²SCAN": -0.69, "LAK": -0.73, "HSE06": -0.71}, {"member": "cell 6, site 144, Ga 17 (2 O and 1 H)", "note": "Its form leaves a lasting rearrangement of the film. Its form is of a sort that in HSE06 is almost never as stable as charge +1, except in Ga-rich films with no In.", "r²SCAN": -0.36, "LAK": -0.41, "HSE06": -0.38}, {"member": "cell 6, site 144, Ga 8 (3 O)", "note": "Its form leaves a lasting rearrangement of the film. Its form is of a sort that in HSE06 is almost never as stable as charge +1, except in Ga-rich films with no In.", "r²SCAN": -0.64, "LAK": -0.7, "HSE06": -0.67}, {"member": "cell 7, site 131, Ga 39 (3 O and 1 H)", "note": "Its form is of a sort that in HSE06 is almost never as stable as charge +1, except in Ga-rich films with no In.", "r²SCAN": -0.94, "LAK": -1.01, "HSE06": -1.0}, {"member": "cell 7, site 131, Ga 4 (3 O)", "note": "Its form is of a sort that in HSE06 is almost never as stable as charge +1, except in Ga-rich films with no In.", "r²SCAN": -1.03, "LAK": -1.09, "HSE06": -1.09}, {"member": "cell 7, site 166, Ga 64 (3 O)", "note": "Its form is of a sort that in HSE06 is almost never as stable as charge +1, except in Ga-rich films with no In.", "r²SCAN": -0.69, "LAK": -0.73, "HSE06": -0.75}, {"member": "cell 7, site 166, Ga 7 (3 O)", "note": "Its form is of a sort that in HSE06 is almost never as stable as charge +1, except in Ga-rich films with no In.", "r²SCAN": -0.76, "LAK": -0.81, "HSE06": -0.81}, {"member": "cell 7, site 179, Ga 36 (3 O)", "note": "Its form leaves a lasting rearrangement of the film. Its form is of a sort that in HSE06 is almost never as stable as charge +1, except in Ga-rich films with no In.", "r²SCAN": -0.48, "LAK": -0.52, "HSE06": -0.53}, {"member": "cell 7, site 179, Ga 65 (3 O)", "note": "Its form leaves a lasting rearrangement of the film. Its form is of a sort that in HSE06 is almost never as stable as charge +1, except in Ga-rich films with no In.", "r²SCAN": -0.34, "LAK": -0.36, "HSE06": -0.37}, {"member": "cell 8, site 129, Ga 16 (3 O)", "note": "Its form leaves a lasting rearrangement of the film. Its form is of a sort that in HSE06 is almost never as stable as charge +1, except in Ga-rich films with no In."}, {"member": "cell 8, site 129, Ga 32 (3 O)", "note": "Its form leaves a lasting rearrangement of the film. Its form is of a sort that in HSE06 is almost never as stable as charge +1, except in Ga-rich films with no In.", "r²SCAN": -0.24, "LAK": -0.26, "HSE06": -0.27}, {"member": "cell 8, site 156, Ga 14 (4 O)", "note": "Its form is of a sort that in HSE06 is almost never as stable as charge +1, except in Ga-rich films with no In.", "r²SCAN": -0.32, "HSE06": -0.35}, {"member": "cell 8, site 156, Ga 21 (3 O)", "note": "Its form is of a sort that in HSE06 is almost never as stable as charge +1, except in Ga-rich films with no In.", "r²SCAN": -0.71, "LAK": -0.74, "HSE06": -0.76}, {"member": "cell 8, site 83, Ga 10 (3 O)", "note": "Its form is of a sort that in HSE06 is almost never as stable as charge +1, except in Ga-rich films with no In.", "r²SCAN": -0.24, "LAK": -0.26, "HSE06": -0.26}, {"member": "cell 8, site 83, Ga 55 (3 O)", "note": "Its form is of a sort that in HSE06 is almost never as stable as charge +1, except in Ga-rich films with no In.", "r²SCAN": -0.49, "LAK": -0.51, "HSE06": -0.54}]}, {"quantity": "the Ga 2p shift of the nearest metal to an H on metal at charge +1, with the hole, in eV", "methods_and_checks": ["Plane-wave PAW DFT in VASP 6.6.1, with the potentials In_d, Ga_d_GW, Zn, O and H, at 450 eV, in a periodic amorphous cell of about 72 metal atoms, made self-consistent at the one k-point (¼, ¼, ¼). Each run begins with a rough one in PBEsol, which in a charged cell gives a BRMIX warning, as it starts from neutral atoms. Every run is a single point at a structure that r²SCAN relaxed in our DFT code, in a cell that a learned potential had quenched. A defect's structure is a minimum from a search about one site. It needn't be the lowest there, nor its charge the stable one. The cell has one defect for about 100 O, and a uniform background cancels any charge. Its O are matched to the perfect film's by the least movement, which also names any vacant site, and a distance from the defect is from the nearest of that site and its H. r²SCAN and LAK are meta-GGAs, and HSE06 is a screened hybrid. A shift is a core electron's binding energy, as XPS sees it, less its element's mean in the perfect cell. An initial-state shift has no hole, and is that of the depth of r²SCAN's 1s level, for the metals too. A shift with the hole comes from the cost in total energy of taking an electron from one atom's O 1s, In 3d, Ga 2p or Zn 2p shell and out of the cell, while the valence electrons relax, without spin, and the atoms and the other core electrons are held. That cost less the 1s level's depth is set against its mean over eight O, or two atoms of that metal, drawn at random from the perfect cell, and the difference is added to the initial-state shift. A defect's cell is aligned with the perfect one on the levels of the half of the atoms that lie furthest from the defect. The atoms described are any hydroxyl's O, the nearest metal to any H on metal and, where electrons are trapped, the nearby metal or pair of metals whose spheres gain most s electrons in r²SCAN. Beside an H, those must also match the metals that hold the electrons in our DFT code. If that leaves no O or no metal, the most changed one is added, which is that within 4 Å whose 1s level the defect moves most, up or down. In, Ga and Zn count as bonded to O within 2.65, 2.35 and 2.5 Å, and to H within 2.45, 2.2 and 2.25, and H to O within 1.3. An initial-state shift can have the wrong sign beside a defect: in our first 450 or so defects, r²SCAN's hole added 0.4 to 1.0 eV at a hydroxyl, and took 0.3 to 1.0 eV from a metal with trapped electrons, 0.2 ± 0.1 from a hydride's metal and 0.1 ± 0.2 from an O beside a vacancy. Beside a charged defect that was alone, with no free carriers, the shifts would be roughly 0.2 eV higher for each positive charge and lower for each negative one, which can be 100% of them, and that isn't added. The few drawn atoms leave the zero of the shifts with a hole unsure by about 0.04 eV, or 8% of a shift of 0.5 eV. In five defects' cells, a cutoff of 600 eV or four k-points moved r²SCAN's shifts by at most 0.01 eV, or 2% of their mean size. Between gases, such shifts were within about 5% of those of PySCF with all electrons, though each metal had only two or three gases. No larger cell was tried, and no second code has repeated a film. Against hydroxyls' measured O 1s shifts in eight crystalline hydroxides and oxyhydroxides, r²SCAN's were 14% (0.16 eV) off on average, mostly too small, which passes our bar of 25%. LAK's and HSE06's were 12% off. In amorphous InGaZnO₄, ZnGa₂O₄ and ZnAl₂O₄, seven separations of O 1s from a metal's line, less the same in that metal's own oxide, were 92% (0.23 eV) off in r²SCAN, which misses that bar, though the sources themselves scatter by 0.1 to 0.3 eV. The shifts of metal–metal bonds in GaSe and InSe had the right sign and were 33% too small, but are too few for a test. No shift at a vacancy or a hydride was checked."], "members": [{"member": "cell 1, site 108, Ga 55 (4 O and 1 H)", "r²SCAN": 0.62, "LAK": 0.66, "HSE06": 0.63}, {"member": "cell 1, site 178, Ga 6 (4 O and 1 H)", "r²SCAN": 0.06, "LAK": 0.08, "HSE06": 0.05}, {"member": "cell 1, site 80, Ga 18 (4 O and 1 H)", "r²SCAN": -0.32, "LAK": -0.3, "HSE06": -0.38}, {"r²SCAN": -0.01, "LAK": -0.02, "HSE06": -0.01}, {"member": "cell 2, site 148, Ga 19 (4 O and 1 H)", "r²SCAN": 0.53}, {"member": "cell 2, site 154, Ga 46 (4 O and 1 H)", "r²SCAN": 0.34, "LAK": 0.34, "HSE06": 0.37}, {"member": "cell 3, site 104, Ga 22 (4 O and 1 H)", "r²SCAN": 0.18, "HSE06": 0.16}, {"member": "cell 3, site 144, Ga 58 (3 O and 1 H)", "r²SCAN": 0.28, "HSE06": 0.25}, {"member": "cell 3, site 165, Ga 54 (4 O and 1 H)", "note": "Its form leaves a lasting rearrangement of the film.", "r²SCAN": 0.23, "LAK": 0.28, "HSE06": 0.23}, {"member": "cell 4, site 104, Ga 26 (3 O and 1 H)", "r²SCAN": 0.11, "LAK": 0.07, "HSE06": 0.09}, {"member": "cell 4, site 179, Ga 66 (3 O and 1 H)", "note": "Its form leaves a lasting rearrangement of the film.", "LAK": 0.09, "HSE06": 0.1}, {"member": "cell 4, site 93, Ga 41 (3 O and 1 H)", "r²SCAN": 0.02, "LAK": -0.03, "HSE06": 0.01}, {"member": "cell 5, site 112, Ga 19 (3 O and 1 H)", "r²SCAN": 0.02, "LAK": -0.01, "HSE06": -0.02}, {"r²SCAN": 0.2}, {"member": "cell 5, site 165, Ga 4 (4 O and 1 H)", "LAK": -0.08}, {"member": "cell 6, site 112, Ga 4 (3 O and 1 H)", "r²SCAN": 0.1, "LAK": 0.09, "HSE06": 0.11}, {"member": "cell 6, site 126, Ga 49 (3 O and 1 H)", "r²SCAN": 0.33, "HSE06": 0.35}, {"member": "cell 6, site 144, Ga 43 (3 O and 1 H)", "LAK": 0.11, "HSE06": 0.17}, {"member": "cell 7, site 131, Ga 19 (3 O and 1 H)", "r²SCAN": 0.38, "LAK": 0.4, "HSE06": 0.36}, {"member": "cell 7, site 166, Ga 7 (3 O and 1 H)", "r²SCAN": 0.18, "LAK": 0.15, "HSE06": 0.19}, {"member": "cell 7, site 179, Ga 48 (3 O and 1 H)", "LAK": 0.23, "HSE06": 0.24}, {"member": "cell 8, site 129, Ga 38 (3 O and 1 H)", "r²SCAN": 0.01, "LAK": 0.02, "HSE06": 0.0}, {"member": "cell 8, site 156, Ga 56 (3 O and 1 H)", "LAK": -0.23, "HSE06": -0.24}, {"member": "cell 8, site 83, Ga 10 (4 O and 1 H)", "r²SCAN": 0.34, "LAK": 0.37, "HSE06": 0.38}]}, {"quantity": "the O 1s shift of the most changed O within 4 Å at charge −1 (with two electrons trapped on metals), with the hole, in eV", "methods_and_checks": ["Plane-wave PAW DFT in VASP 6.6.1, with the potentials In_d, Ga_d_GW, Zn, O and H, at 450 eV, in a periodic amorphous cell of about 72 metal atoms, made self-consistent at the one k-point (¼, ¼, ¼). Each run begins with a rough one in PBEsol, which in a charged cell gives a BRMIX warning, as it starts from neutral atoms. Every run is a single point at a structure that r²SCAN relaxed in our DFT code, in a cell that a learned potential had quenched. A defect's structure is a minimum from a search about one site. It needn't be the lowest there, nor its charge the stable one. The cell has one defect for about 100 O, and a uniform background cancels any charge. Its O are matched to the perfect film's by the least movement, which also names any vacant site, and a distance from the defect is from the nearest of that site and its H. r²SCAN and LAK are meta-GGAs, and HSE06 is a screened hybrid. A shift is a core electron's binding energy, as XPS sees it, less its element's mean in the perfect cell. An initial-state shift has no hole, and is that of the depth of r²SCAN's 1s level, for the metals too. A shift with the hole comes from the cost in total energy of taking an electron from one atom's O 1s, In 3d, Ga 2p or Zn 2p shell and out of the cell, while the valence electrons relax, without spin, and the atoms and the other core electrons are held. That cost less the 1s level's depth is set against its mean over eight O, or two atoms of that metal, drawn at random from the perfect cell, and the difference is added to the initial-state shift. A defect's cell is aligned with the perfect one on the levels of the half of the atoms that lie furthest from the defect. The atoms described are any hydroxyl's O, the nearest metal to any H on metal and, where electrons are trapped, the nearby metal or pair of metals whose spheres gain most s electrons in r²SCAN. Beside an H, those must also match the metals that hold the electrons in our DFT code. If that leaves no O or no metal, the most changed one is added, which is that within 4 Å whose 1s level the defect moves most, up or down. In, Ga and Zn count as bonded to O within 2.65, 2.35 and 2.5 Å, and to H within 2.45, 2.2 and 2.25, and H to O within 1.3. An initial-state shift can have the wrong sign beside a defect: in our first 450 or so defects, r²SCAN's hole added 0.4 to 1.0 eV at a hydroxyl, and took 0.3 to 1.0 eV from a metal with trapped electrons, 0.2 ± 0.1 from a hydride's metal and 0.1 ± 0.2 from an O beside a vacancy. Beside a charged defect that was alone, with no free carriers, the shifts would be roughly 0.2 eV higher for each positive charge and lower for each negative one, which can be 100% of them, and that isn't added. The few drawn atoms leave the zero of the shifts with a hole unsure by about 0.04 eV, or 8% of a shift of 0.5 eV. In five defects' cells, a cutoff of 600 eV or four k-points moved r²SCAN's shifts by at most 0.01 eV, or 2% of their mean size. Between gases, such shifts were within about 5% of those of PySCF with all electrons, though each metal had only two or three gases. No larger cell was tried, and no second code has repeated a film. Against hydroxyls' measured O 1s shifts in eight crystalline hydroxides and oxyhydroxides, r²SCAN's were 14% (0.16 eV) off on average, mostly too small, which passes our bar of 25%. LAK's and HSE06's were 12% off. In amorphous InGaZnO₄, ZnGa₂O₄ and ZnAl₂O₄, seven separations of O 1s from a metal's line, less the same in that metal's own oxide, were 92% (0.23 eV) off in r²SCAN, which misses that bar, though the sources themselves scatter by 0.1 to 0.3 eV. The shifts of metal–metal bonds in GaSe and InSe had the right sign and were 33% too small, but are too few for a test. No shift at a vacancy or a hydride was checked."], "members": [{"member": "cell 1, site 108, O 160 (Ga2)", "note": "Its form is of a sort that in HSE06 is almost never as stable as charge +1, except in Ga-rich films with no In.", "r²SCAN": -0.88, "LAK": -0.88, "HSE06": -0.91}, {"member": "cell 1, site 178, O 177 (Ga2)", "note": "Its form leaves a lasting rearrangement of the film. Its form is of a sort that in HSE06 is almost never as stable as charge +1, except in Ga-rich films with no In.", "r²SCAN": -0.87, "LAK": -0.85, "HSE06": -0.88}, {"member": "cell 1, site 80, O 163 (Ga3)", "note": "Its form is of a sort that in HSE06 is almost never as stable as charge +1, except in Ga-rich films with no In.", "r²SCAN": -0.47, "LAK": -0.5, "HSE06": -0.48}, {"note": "Its form is of a sort that in HSE06 is almost never as stable as charge +1, except in Ga-rich films with no In."}, {"member": "cell 2, site 148, O 105 (Ga3)", "note": "Its form lies over another that a wider search found at its site. Its form is of a sort that in HSE06 is almost never as stable as charge +1, except in Ga-rich films with no In.", "r²SCAN": -1.07, "LAK": -1.11, "HSE06": -1.1}, {"member": "cell 2, site 148, from a later search, O 144 (Ga3)", "note": "Its form lies over another that a wider search found at its site. Its form is of a sort that in HSE06 is almost never as stable as charge +1, except in Ga-rich films with no In. Its form relaxes to another structure in HSE06.", "r²SCAN": -0.07, "LAK": -0.08, "HSE06": -0.09}, {"member": "cell 2, site 154, O 155 (Ga3)", "note": "Its form lies over another that a wider search found at its site. Its form is of a sort that in HSE06 is almost never as stable as charge +1, except in Ga-rich films with no In.", "r²SCAN": 0.28, "LAK": 0.3, "HSE06": 0.28}, {"member": "cell 3, site 104, O 171 (Ga3)", "note": "Its form is of a sort that in HSE06 is almost never as stable as charge +1, except in Ga-rich films with no In.", "r²SCAN": -0.9, "LAK": -0.94, "HSE06": -0.94}, {"member": "cell 3, site 144, O 153 (Ga3)", "note": "Its form is of a sort that in HSE06 is almost never as stable as charge +1, except in Ga-rich films with no In.", "r²SCAN": -0.83, "LAK": -0.86, "HSE06": -0.85}, {"member": "cell 3, site 165, O 167 (Ga3)", "note": "Its form is of a sort that in HSE06 is almost never as stable as charge +1, except in Ga-rich films with no In.", "r²SCAN": 0.08, "LAK": 0.07, "HSE06": 0.1}, {"member": "cell 4, site 104, O 83 (Ga3)", "note": "Its form is of a sort that in HSE06 is almost never as stable as charge +1, except in Ga-rich films with no In.", "r²SCAN": 0.42, "LAK": 0.43, "HSE06": 0.43}, {"member": "cell 4, site 179, O 120 (Ga3)", "note": "Its form lies over another that a wider search found at its site. Its form is of a sort that in HSE06 is almost never as stable as charge +1, except in Ga-rich films with no In.", "r²SCAN": -0.37, "LAK": -0.39, "HSE06": -0.39}, {"member": "cell 4, site 93, O 131 (Ga3)", "note": "Its form lies over another that a wider search found at its site. Its form is of a sort that in HSE06 is almost never as stable as charge +1, except in Ga-rich films with no In.", "r²SCAN": 0.5, "LAK": 0.54, "HSE06": 0.53}, {"member": "cell 4, site 93, from a later search, O 110 (Ga3)", "note": "Its form is of a sort that in HSE06 is almost never as stable as charge +1, except in Ga-rich films with no In.", "r²SCAN": -0.1, "HSE06": -0.11}, {"member": "cell 5, site 112, O 178 (Ga2)", "note": "Its form lies over another that a wider search found at its site. Its form is of a sort that in HSE06 is almost never as stable as charge +1, except in Ga-rich films with no In.", "r²SCAN": -0.86, "LAK": -0.84, "HSE06": -0.89}, {"note": "Its form lies over another that a wider search found at its site. Its form is of a sort that in HSE06 is almost never as stable as charge +1, except in Ga-rich films with no In.", "r²SCAN": -0.26, "HSE06": -0.28}, {"note": "Its form is of a sort that in HSE06 is almost never as stable as charge +1, except in Ga-rich films with no In.", "r²SCAN": -0.15, "HSE06": -0.16}, {"member": "cell 5, site 165, O 130 (Ga3)", "note": "Its form is of a sort that in HSE06 is almost never as stable as charge +1, except in Ga-rich films with no In.", "r²SCAN": 0.37, "LAK": 0.37, "HSE06": 0.4}, {"member": "cell 6, site 112, O 161 (Ga4)", "note": "Its form is of a sort that in HSE06 is almost never as stable as charge +1, except in Ga-rich films with no In.", "r²SCAN": 0.66, "LAK": 0.66, "HSE06": 0.68}, {"member": "cell 6, site 126, O 151 (Ga2)", "note": "Its form is of a sort that in HSE06 is almost never as stable as charge +1, except in Ga-rich films with no In.", "r²SCAN": -0.51, "LAK": -0.51, "HSE06": -0.52}, {"member": "cell 6, site 144, O 90 (Ga3)", "note": "Its form leaves a lasting rearrangement of the film. Its form is of a sort that in HSE06 is almost never as stable as charge +1, except in Ga-rich films with no In.", "r²SCAN": -0.71, "LAK": -0.72, "HSE06": -0.75}, {"member": "cell 7, site 131, O 122 (Ga3)", "note": "Its form is of a sort that in HSE06 is almost never as stable as charge +1, except in Ga-rich films with no In.", "r²SCAN": -0.11}, {"member": "cell 7, site 166, O 102 (Ga3)", "note": "Its form is of a sort that in HSE06 is almost never as stable as charge +1, except in Ga-rich films with no In.", "r²SCAN": -0.5, "LAK": -0.5, "HSE06": -0.52}, {"member": "cell 7, site 179, O 99 (Ga3)", "note": "Its form leaves a lasting rearrangement of the film. Its form is of a sort that in HSE06 is almost never as stable as charge +1, except in Ga-rich films with no In.", "r²SCAN": -1.15, "LAK": -1.17, "HSE06": -1.19}, {"member": "cell 8, site 129, O 79 (Ga3)", "note": "Its form leaves a lasting rearrangement of the film. Its form is of a sort that in HSE06 is almost never as stable as charge +1, except in Ga-rich films with no In.", "r²SCAN": -0.02, "LAK": -0.05, "HSE06": -0.01}, {"member": "cell 8, site 156, O 91 (Ga3)", "note": "Its form is of a sort that in HSE06 is almost never as stable as charge +1, except in Ga-rich films with no In.", "r²SCAN": -0.71, "LAK": -0.74, "HSE06": -0.72}, {"member": "cell 8, site 83, O 81 (Ga3)", "note": "Its form is of a sort that in HSE06 is almost never as stable as charge +1, except in Ga-rich films with no In.", "r²SCAN": -0.45, "LAK": -0.44, "HSE06": -0.46}]}, {"quantity": "the O 1s shift of the most changed O within 4 Å at charge +1, with the hole, in eV", "methods_and_checks": ["Plane-wave PAW DFT in VASP 6.6.1, with the potentials In_d, Ga_d_GW, Zn, O and H, at 450 eV, in a periodic amorphous cell of about 72 metal atoms, made self-consistent at the one k-point (¼, ¼, ¼). Each run begins with a rough one in PBEsol, which in a charged cell gives a BRMIX warning, as it starts from neutral atoms. Every run is a single point at a structure that r²SCAN relaxed in our DFT code, in a cell that a learned potential had quenched. A defect's structure is a minimum from a search about one site. It needn't be the lowest there, nor its charge the stable one. The cell has one defect for about 100 O, and a uniform background cancels any charge. Its O are matched to the perfect film's by the least movement, which also names any vacant site, and a distance from the defect is from the nearest of that site and its H. r²SCAN and LAK are meta-GGAs, and HSE06 is a screened hybrid. A shift is a core electron's binding energy, as XPS sees it, less its element's mean in the perfect cell. An initial-state shift has no hole, and is that of the depth of r²SCAN's 1s level, for the metals too. A shift with the hole comes from the cost in total energy of taking an electron from one atom's O 1s, In 3d, Ga 2p or Zn 2p shell and out of the cell, while the valence electrons relax, without spin, and the atoms and the other core electrons are held. That cost less the 1s level's depth is set against its mean over eight O, or two atoms of that metal, drawn at random from the perfect cell, and the difference is added to the initial-state shift. A defect's cell is aligned with the perfect one on the levels of the half of the atoms that lie furthest from the defect. The atoms described are any hydroxyl's O, the nearest metal to any H on metal and, where electrons are trapped, the nearby metal or pair of metals whose spheres gain most s electrons in r²SCAN. Beside an H, those must also match the metals that hold the electrons in our DFT code. If that leaves no O or no metal, the most changed one is added, which is that within 4 Å whose 1s level the defect moves most, up or down. In, Ga and Zn count as bonded to O within 2.65, 2.35 and 2.5 Å, and to H within 2.45, 2.2 and 2.25, and H to O within 1.3. An initial-state shift can have the wrong sign beside a defect: in our first 450 or so defects, r²SCAN's hole added 0.4 to 1.0 eV at a hydroxyl, and took 0.3 to 1.0 eV from a metal with trapped electrons, 0.2 ± 0.1 from a hydride's metal and 0.1 ± 0.2 from an O beside a vacancy. Beside a charged defect that was alone, with no free carriers, the shifts would be roughly 0.2 eV higher for each positive charge and lower for each negative one, which can be 100% of them, and that isn't added. The few drawn atoms leave the zero of the shifts with a hole unsure by about 0.04 eV, or 8% of a shift of 0.5 eV. In five defects' cells, a cutoff of 600 eV or four k-points moved r²SCAN's shifts by at most 0.01 eV, or 2% of their mean size. Between gases, such shifts were within about 5% of those of PySCF with all electrons, though each metal had only two or three gases. No larger cell was tried, and no second code has repeated a film. Against hydroxyls' measured O 1s shifts in eight crystalline hydroxides and oxyhydroxides, r²SCAN's were 14% (0.16 eV) off on average, mostly too small, which passes our bar of 25%. LAK's and HSE06's were 12% off. In amorphous InGaZnO₄, ZnGa₂O₄ and ZnAl₂O₄, seven separations of O 1s from a metal's line, less the same in that metal's own oxide, were 92% (0.23 eV) off in r²SCAN, which misses that bar, though the sources themselves scatter by 0.1 to 0.3 eV. The shifts of metal–metal bonds in GaSe and InSe had the right sign and were 33% too small, but are too few for a test. No shift at a vacancy or a hydride was checked."], "members": [{"member": "cell 1, site 108, O 98 (Ga3)", "r²SCAN": 0.64, "LAK": 0.64, "HSE06": 0.67}, {"member": "cell 1, site 178, O 177 (Ga3)", "r²SCAN": 0.11}, {"member": "cell 1, site 80, O 101 (Ga3)", "r²SCAN": 0.5, "LAK": 0.53, "HSE06": 0.54}, {"r²SCAN": 0.38, "LAK": 0.38, "HSE06": 0.38}, {"member": "cell 2, site 148, O 150 (Ga3)", "r²SCAN": 0.24, "LAK": 0.23, "HSE06": 0.25}, {"member": "cell 2, site 154, O 155 (Ga3)", "r²SCAN": 0.25, "LAK": 0.26, "HSE06": 0.24}, {"member": "cell 3, site 104, O 171 (Ga3)", "r²SCAN": 1.18, "LAK": 1.2, "HSE06": 1.24}, {"member": "cell 3, site 144, O 123 (Ga3)", "r²SCAN": 0.76, "LAK": 0.78, "HSE06": 0.79}, {"member": "cell 3, site 165, O 93 (Ga3)", "note": "Its form leaves a lasting rearrangement of the film.", "r²SCAN": -1.04, "LAK": -1.02, "HSE06": -1.06}, {"member": "cell 4, site 104, O 156 (Ga3)", "r²SCAN": 0.64, "LAK": 0.64, "HSE06": 0.66}, {"member": "cell 4, site 179, O 120 (Ga3)", "note": "Its form leaves a lasting rearrangement of the film.", "LAK": 0.32, "HSE06": 0.32}, {"member": "cell 4, site 93, O 131 (Ga3)", "r²SCAN": 0.63, "LAK": 0.67, "HSE06": 0.66}, {"member": "cell 5, site 112, O 168 (Ga4)", "r²SCAN": 0.39, "LAK": 0.4, "HSE06": 0.41}, {"r²SCAN": -0.3}, {"member": "cell 5, site 165, O 130 (Ga3)", "r²SCAN": 0.35, "LAK": 0.36, "HSE06": 0.36}, {"member": "cell 6, site 112, O 84 (Ga3)", "r²SCAN": 0.24, "LAK": 0.25, "HSE06": 0.26}, {"member": "cell 6, site 126, O 118 (Ga3)", "r²SCAN": 0.17, "LAK": 0.17, "HSE06": 0.19}, {"member": "cell 6, site 144, O 147 (Ga3)", "r²SCAN": 0.33, "LAK": 0.34, "HSE06": 0.35}, {"member": "cell 7, site 131, O 159 (Ga3)", "r²SCAN": 0.53, "LAK": 0.54, "HSE06": 0.54}, {"r²SCAN": 0.43, "LAK": 0.43, "HSE06": 0.45}, {"member": "cell 7, site 179, O 133 (Ga3)", "r²SCAN": 0.2, "LAK": 0.2, "HSE06": 0.19}, {"member": "cell 8, site 129, O 79 (Ga3)", "r²SCAN": 0.85, "LAK": 0.87, "HSE06": 0.9}, {"member": "cell 8, site 156, O 170 (Ga3)", "r²SCAN": 0.89, "LAK": 0.91, "HSE06": 0.92}, {"member": "cell 8, site 83, O 159 (Ga3)", "r²SCAN": 0.78, "LAK": 0.78, "HSE06": 0.82}]}]}